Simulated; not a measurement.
{"formula": "Ag2Ga2Se3S", "space_group": "C2", "property": "spin–orbit splittings at the band edges", "method": {"name": "r²SCAN with spin–orbit coupling", "program": "dft", "known_error": "In our tests on 11 semiconductors with no atom heavier than tellurium, r²SCAN's split-off energies were typically 5% under the measured ones (in Carrier and Wei, arXiv:cond-mat/0403409), while its gaps are usually too narrow, and its spin splittings have had only one test against measurement (Sakano et al., arXiv:1205.3005)."}, "notes": ["The bands, and so the gap, were made self-consistent with spin–orbit coupling, with no atom moved.", "Coordinates of k are in the reciprocal axes of the conventional cell.", "The remaining notes are on the crystal's structure and ground state.", "r²SCAN puts Cu's and Ag's filled d levels too high, so such a compound's gap is typically 0.6 to 1.1 eV too narrow, and can close."], "structure": {"cell": {"a": 12.29, "b": 6.012, "c": 5.885, "beta": 118.44}, "sites": [["Ag", "4c", 0.1138, 0, 0.827], ["Ga", "4c", 0.1246, 0.4961, 0.3762], ["Se", "2a", 0, 0.7206, 0], ["Se", "4c", 0.2428, 0.2357, 0.2697], ["S", "2b", 0, 0.3004, 0.5]], "relaxed_in": "r²SCAN", "starting_structure": "a calculated one from the Materials Project"}, "values": {"r²SCAN_gap_without_the_coupling_eV": 1.07, "r²SCAN_gap_with_the_coupling_eV": 1.04, "valence_top_at": "near k = (0, 0.03, 0)", "conduction_bottom_at": "Γ", "valence_spin_splitting_meV": 21, "valence_spin_splitting_coefficient_α_eV_Å": 0.33, "conduction_spin_splitting_meV": 1, "conduction_spin_splitting_coefficient_α_eV_Å": 0.1}, "ground_state": {"method": "r²SCAN", "program": "dft", "energy_above_hull_meV_per_atom": 2, "magnetic_order": "none"}, "notes_on_the_results": {"notes": ["Without the coupling, neither edge is a threefold level that lies clear of the other bands, so no split-off energy is given.", "Spins at the valence edge: the band's two branches lie 21 meV apart. The edge lies 0.033 Å⁻¹ from Γ, where time reversal makes them meet, and 5.3 meV higher than the band there. Near Γ they part by 2αk, with a linear coefficient α of 0.33 eV Å roughly across [2 0 1] and next to nothing along it. The spins turn the opposite way to k as k goes round the point, in Dresselhaus's pattern. Their component along any one axis makes up at most 55% of their squared length, with each direction of k weighted by its splitting squared.", "Spins at the conduction edge: the band's two branches lie within 1 meV of each other. Near Γ they part by 2αk, with a linear coefficient α of 0.10 eV Å roughly along [1 0 3], 0.06 along [0 1 0], and next to nothing at right angles to both. The spins mix Rashba's pattern with Dresselhaus's. Their component along any one axis makes up at most 72% of their squared length, with each direction of k weighted by its splitting squared."]}, "run_times": {"this_property": ["r²SCAN+SOC single point with band energies (8 atoms, 60 k-points, with a search for the band edges): 85 s on 16 vCPUs (AMD EPYC)."]}}